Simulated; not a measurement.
{"film": "amorphous In–Ga–Zn oxide (In:Ga:Zn = 1:1:2)", "defect": "an oxygen vacancy", "method": "Plane-wave PAW DFT in VASP 6.6.1, with the potentials In_d, Ga_d_GW, Zn, O and H, at 450 eV, in a periodic amorphous cell of about 72 metal atoms, made self-consistent at the one k-point (¼, ¼, ¼). Each run begins with a rough one in PBEsol, which in a charged cell gives a BRMIX warning, as it starts from neutral atoms. Every run is a single point at a structure that r²SCAN relaxed in our DFT code, in a cell that a learned potential had quenched. A defect's structure is a minimum from a search about one site. It needn't be the lowest there, nor its charge the stable one. The cell has one defect for about 100 O, and a uniform background cancels any charge. Its O are matched to the perfect film's by the least movement, which also names any vacant site, and a distance from the defect is from the nearest of that site and its H. r²SCAN and LAK are meta-GGAs, and HSE06 is a screened hybrid. A quadrupole coupling, as NMR sees it, is C_Q = eQV_zz/h, where V_zz is the largest principal value in size of the electric field gradient at the nucleus, with the atoms at rest and no spin. η is that tensor's asymmetry, from 0 to 1, and near 1 the sign of C_Q means little. Q is 2.85783 for ²H, −25.58 for ¹⁷O, 772 for ¹¹⁵In, 107 for ⁷¹Ga and 122 for ⁶⁷Zn, in mb (Pyykkö, Mol. Phys. 116, 1328, 2018), the last good to 8%. The cores are frozen, so their polarisation is left out. The atoms described are any H, any hydroxyl's O, the nearest metal to any H on metal and, where electrons are trapped, the nearby metal or pair of metals whose spheres gain most s electrons in r²SCAN. Beside an H, those must also match the metals that hold the electrons in our DFT code. If that leaves no O or no metal, the most changed one is added, which is that within 4 Å whose 1s level the defect moves most, up or down. In, Ga and Zn count as bonded to O within 2.65, 2.35 and 2.5 Å, and to H within 2.45, 2.2 and 2.25, and H to O within 1.3.", "film's_making": "The film is modelled by 8 cubic, periodic and stoichiometric cells of 162 atoms, with no surface and no hydrogen of their own. A learned potential cooled each from a melt, at 30 K/ps from 1,900 to 700 K, at no pressure. Most compositions were cooled more slowly, but those like this one then tend to crystallise. r²SCAN relaxed the cells to zero pressure, though a cube keeps a shear stress of about 1 GPa, and aged them: it put a vacancy (neutral, and +2) or a proton at each O, or a hydride beside each metal atom, relaxed, undid that and relaxed again, and kept any form that was over 0.04 eV lower with no O–O or metal–metal bond. A wider search can still find lower ones. A sputtered or ALD film isn't made so, and its structure may differ.", "known_errors": "Against PySCF's r²SCAN with all electrons in 11 small molecules, the gradients at In, Ga and Zn were on average 10 to 12% too small with the usual potentials, and 2 to 4% with semicore ones, which free the next s and p shells. With either they were about 4% too small at O, and 3% too large at H. In four cells of amorphous InGaZnO₄, semicore potentials raised In's by 10%, Ga's by 9% and Zn's by 4%. No value here is corrected for that. In five defects' cells with the usual potentials, a cutoff of 600 eV or four k-points moved an element's in r²SCAN by under 1% on average. No larger cell was tried, and no second code has repeated a film.", "lab_check": "Against seven measured couplings of Zn, Ga and O in crystalline oxides and hydroxides, r²SCAN's median miss was 20%, which misses our bar of 15%, LAK's 20% and HSE06's 18%. r²SCAN's were 20 to 26% too small at three Ga, 43% at the one Zn, and up to 17% too large at three O. With semicore potentials, which we tried afterwards, its median miss was 18%. We found none at In or H, or in a film.", "series": "Quadrupole couplings: oxygen vacancies in amorphous In–Ga–Zn oxide (In:Ga:Zn = 1:1:2)", "cell": {"name": "cell 6, site 120", "atoms_with_no_defect": "In18 Ga18 Zn36 O90", "side_Å": 12.8, "film's_density_g/cm³": 5.67}, "charge": "+2", "metals_about_the_vacant_site_in_the_perfect_film": "InZn3", "atoms_within_4_Å_of_the_defect_or_described_below,_by_their_numbers_in_this_cell,_xyz_in_Å": "the vacant site: 0.00 0.00 0.00; Zn 45: -0.56 -1.16 -1.58; Zn 54: 1.29 -1.17 1.07; O 102: 1.08 -1.59 -0.78; O 105: 0.30 0.14 2.28; Zn 66: 0.28 1.99 -1.15; In 2: -1.37 1.16 1.58; O 119: -0.66 0.69 -2.29; O 112: 0.28 2.38 0.74; O 82: -1.88 -2.28 -0.26; O 104: -2.79 1.05 -0.09; O 145: 2.87 0.14 1.31; In 7: 1.90 1.86 1.99; Zn 57: -3.20 -0.89 0.32; O 122: -2.59 -0.54 2.17; O 149: -0.24 -2.67 2.28; Zn 48: -2.62 1.25 -2.05; Zn 56: -0.91 -1.19 3.25; Ga 34: -1.07 -3.51 0.90; O 96: -1.15 3.41 -1.31; Zn 51: 1.28 -3.39 -1.35; O 129: -1.33 -2.32 -2.96", "about_this_form": ["The film doesn't go back once this defect is undone, so its changes include a lasting rearrangement."], "nuclei": [{"nucleus": "¹⁷O of atom 119", "is": "the most changed O within 4 Å", "neighbours_(and_how_many_O_each_metal_has)": "Ga at 1.92 Å (4 O), Zn at 1.97 Å (4 O), Zn at 1.99 Å (4 O), Zn at 2.05 Å (4 O)", "from_the_defect_Å": 2.48, "in_the_perfect_film": "Ga at 1.86 Å (4 O), Zn at 2.00 Å (4 O), Zn at 2.04 Å (5 O), Zn at 2.09 Å (5 O)", "moved_from_there_Å": 0.29, "in_the_perfect_film_in_r²SCAN": {"C_Q_MHz": -1.59, "η": 0.27}, "C_Q_MHz": {"r²SCAN": 2.09, "LAK": 2.01, "HSE06": 2.13}, "η": {"r²SCAN": 0.82, "LAK": 0.86, "HSE06": 0.86}}, {"nucleus": "¹¹⁵In of atom 2", "is": "the most changed metal within 4 Å", "neighbours": "O at 2.05, 2.07, 2.17, 2.20 and 2.22 Å; nearest metal Zn at 2.92 Å", "from_the_defect_Å": 2.39, "in_the_perfect_film": "O at 2.12, 2.14, 2.16, 2.21, 2.29 and 2.30 Å; nearest metal Zn at 2.85 Å", "moved_from_there_Å": 0.26, "in_the_perfect_film_in_r²SCAN": {"C_Q_MHz": -128, "η": 0.75}, "C_Q_MHz": {"r²SCAN": 344, "LAK": 339, "HSE06": 364}, "η": {"r²SCAN": 0.76, "LAK": 0.77, "HSE06": 0.77}}], "other_atoms_within_4_Å": {"columns": "the atom (and its neighbours), its distance from the defect in Å, C_Q in MHz in the perfect film in r²SCAN, the same here in r²SCAN, LAK and HSE06, and η here in r²SCAN", "rows": ["Zn 45 (4 O, was 5 O) 2.04 -18.8 30.4 31.1 30.7 0.66", "Zn 54 (5 O, was 4 O) 2.05 23.9 -14.5 -14.7 -15.5 0.99", "O 102 (Zn3, was Zn4) 2.08 -2.15 4.15 3.89 4.27 0.52", "O 105 (In2Zn2) 2.30 3.81 -2.21 -2.07 -2.38 0.68", "Zn 66 (4 O, was 5 O) 2.32 18.9 -16.2 16.4 -16.8 0.98", "O 112 (In2Zn2) 2.51 -2.28 1.99 1.93 1.98 0.71", "O 82 (GaZn3) 2.97 -2.79 -2.87 -2.71 -3.00 0.75", "O 104 (InZn3) 2.99 -2.06 -2.28 -2.28 2.34 0.97", "O 145 (In2Zn2) 3.16 -1.18 2.20 1.92 2.45 0.61", "In 7 (5 O) 3.32 -187 -182 -179 -199 0.94", "Zn 57 (4 O) 3.34 23.3 21.4 21.7 21.6 0.70", "O 122 (InGaZn2) 3.42 3.47 3.09 2.88 3.22 0.63", "O 149 (InGaZn2, was InGaZn) 3.52 4.65 3.47 3.26 3.64 0.67", "Zn 48 (4 O) 3.56 -5.8 12.8 13.0 13.1 0.84", "Zn 56 (4 O) 3.58 26.0 -31.6 -31.9 -33.0 0.43", "Ga 34 (4 O) 3.77 -6.1 -3.0 -3.0 -3.1 0.51", "O 96 (InZn3) 3.83 1.46 2.16 2.04 2.25 0.74", "Zn 51 (4 O) 3.87 21.9 -22.3 -22.5 -23.8 0.83", "O 129 (In2Zn2) 3.98 1.54 1.52 1.48 1.55 0.82"]}, "run_times": ["r²SCAN ground state, with core levels and field gradients, in VASP, 2 runs (161 to 162 atoms): 575 to 886 s each on 16 vCPUs (AMD EPYC).", "LAK ground state, with core levels and field gradients, in VASP (161 atoms): 815 s on 16 vCPUs (Intel Xeon).", "HSE06 ground state, with core levels and field gradients, in VASP (161 atoms): 3,118 s on 16 vCPUs (Intel Xeon)."]}